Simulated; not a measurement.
{"formula": "BaSrCu4V4O16", "space_group": "I-42d", "property": "magnetic ground state among collinear orders", "method": {"name": "r²SCAN+U (U = 3 eV on Cu and 1 eV on V)", "program": "dft", "known_error": "It can choose the wrong order, or give one to a crystal that really has none, and on three antiferromagnets of divalent Cu in our tests, r²SCAN with a U made the strongest coupling 1.3 to 1.9 times the measured one. Its competing phases and elements may have used any of our builds. Put on one zero, their energies agreed within 0.13 meV per atom in nine of ten, but about one magnetic run in fifty ended in another state."}, "notes": ["The moments are spins alone, and a site's is that within a sphere whose radius is about 0.4 of its atom's shortest bond.", "A label such as O2 counts that element's sites, in the structure's order.", "In our tests on ten oxides and oxychlorides of divalent Cu, the gap in r²SCAN with a U missed measured ones by 0.4 eV on average, and was from 1.0 too narrow to 0.4 too wide."], "caution": "Some of these results are doubtful; see the notes after them.", "structure": {"cell": {"a": 12.754, "c": 8.065}, "sites": [["Ba", "4a", 0, 0, 0], ["Sr", "4b", 0, 0, 0.5], ["Cu", "16e", 0.1605, 0.1744, 0.7559], ["V", "8d", 0.0559, 0.25, 0.125], ["V", "8d", 0.5932, 0.25, 0.125], ["O", "16e", 0.0159, 0.6571, 0.542], ["O", "16e", 0.0203, 0.6611, 0.0198], ["O", "16e", 0.1318, 0.1797, 0.9899], ["O", "16e", 0.1719, 0.6819, 0.7683]], "relaxed_in": "r²SCAN+U (U = 3 eV on Cu and 1 eV on V)", "starting_structure": "a calculated one from the Materials Project"}, "values": {"magnetic_order": "antiferromagnetic", "kind_of_order_is_decided_in_this_method": true, "net_moment_μB_per_formula_unit": 0.0, "site_moments_μB": {"Cu": [0.71, -0.71], "O2": [0.04, -0.04], "O3": [0.04, -0.04], "O4": [0.09, -0.09]}, "list_of_orders": [{"order": "spins opposed in none of the Cu–Cu pairs at 2.86 Å, all at 2.98 Å, half at 5.17 Å and none at 6.05 Å", "energy_meV_per_magnetic_atom": -13.7}, {"order": "the ground state's order (spins opposed in none of the Cu–Cu pairs at 2.86 Å, all at 2.98 Å, half at 5.17 Å and all at 6.05 Å)", "energy_meV_per_magnetic_atom": -13.7}, {"order": "spins opposed in half of the Cu–Cu pairs at 2.86 Å, all at 2.98 Å, half at 5.17 Å and half at 6.05 Å", "energy_meV_per_magnetic_atom": -11.8}, {"order": "spins opposed in all of the Cu–Cu pairs at 2.86 Å, all at 2.98 Å, none at 5.17 Å and none at 6.05 Å", "energy_meV_per_magnetic_atom": -10.1}, {"order": "parallel spins", "energy_meV_per_magnetic_atom": 0}]}, "ground_state": {"method": "r²SCAN+U", "program": "dft", "energy_above_hull_meV_per_atom": 7}, "notes_on_the_results": {"notes": ["By their coarse meshes of k-points, the list's energies can be several meV off.", "Spins are parallel out to 2.86 Å, and opposed in all of the Cu–Cu pairs at 2.98 Å.", "This is the lowest state found from 32 collinear starts. The list's distances and energies, per Cu, are from rougher runs with fewer k-points, on the structure relaxed from parallel spins. With the full k-points, and relaxed only where that promised a gain, this state lies 13.7 meV per Cu below parallel spins. Relaxing this order promised next to no gain, so its structure is the one to which the parallel start relaxed. The list leaves out further states, from −9.9 up.", "The electrons with a U may settle in several states, and this is the lowest that a search found in this cell."]}}